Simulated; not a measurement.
{"formula": "La2Ni4AlSi", "space_group": "P-3m1", "property": "electric field gradients and quadrupole couplings", "method": {"name": "r²SCAN", "program": "our DFT code", "known_error": "In our tests on 74 crystals, 83 quadrupole couplings of various elements lay typically 10% from the measured ones, and within 25% four times in five, though small ones can be far off."}, "notes": ["The gradients are for atoms at rest. Vzz is the tensor's principal value of largest size. A coupling is the size of eQVzz/h, for the isotope's tabulated quadrupole moment Q (Stone, IAEA, INDC(NDS)-0833, 2021). A site's number counts its element's sites in the structure's order."], "caution": "Some of these results are doubtful; see the notes after them.", "structure": {"cell": {"a": 4.091, "c": 9.921}, "sites": [["La", "2d", "1/3", "2/3", 0.2513], ["Ni", "2d", "1/3", "2/3", 0.5402], ["Ni", "2d", "1/3", "2/3", 0.9537], ["Al", "1a", 0, 0, 0], ["Si", "1b", 0, 0, 0.5]], "relaxed_in": "r²SCAN", "starting_structure": "a calculated one from the Open Quantum Materials Database"}, "values": {"sites": {"La": {"Vzz_1e21_V_per_m2": -14.9, "asymmetry": 0.0, "isotope": "139La", "quadrupole_coupling_size_MHz": 74.2, "highest_NQR_line_MHz": 15.9}, "Ni1": {"Vzz_1e21_V_per_m2": 5.48, "asymmetry": 0.0, "isotope": "61Ni", "quadrupole_coupling_size_MHz": 21.5, "highest_NQR_line_MHz": 10.7}, "Ni2": {"Vzz_1e21_V_per_m2": 4.4, "asymmetry": 0.0, "isotope": "61Ni", "quadrupole_coupling_size_MHz": 17.2, "highest_NQR_line_MHz": 8.62}, "Al": {"Vzz_1e21_V_per_m2": 3.34, "asymmetry": 0.0, "Vzz_axis": "along c", "isotope": "27Al", "quadrupole_coupling_size_MHz": 11.9, "highest_NQR_line_MHz": 3.56}, "Si": {"Vzz_1e21_V_per_m2": 3.13, "asymmetry": 0.0}}}, "ground_state": {"method": "r²SCAN", "program": "our DFT code", "energy_above_hull_meV_per_atom": 25, "magnetic_order": "none"}, "notes_on_the_results": {"notes": ["By Löwdin's projections, Al's p orbital along the axis of Vzz holds 0.81 electrons, and the two across it 0.89 each on average. These counts move charge from anions to cations, so they compare only between sites with like neighbours, and to about 0.03 electron. In our tests an imbalance of under 0.2 electron followed the gradient poorly.", "The gradient at Ni1 and Ni2 is less sure than the known error says. In our repeats of gradients over 0.3 × 10²¹ V/m² that passed our other checks, our DFT code's and VASP's sizes differed by over a quarter at 17 of 48 sites of Ni and 12 of 44 of Ir, against 4% of all others.", "At La, Ni1, Ni2 and Si, a coarser mesh of k-points may change the gradient by up to a quarter, or by 0.04 × 10²¹ V/m² where it is small."]}, "run_times": {"this_property": ["Our DFT code, r²SCAN single point with electric field gradients, 2 runs (8 atoms): 11 s (1,701 k-points) and 19 s (3,087 k-points) on 16 vCPUs (AMD EPYC).", "Our DFT code, r²SCAN single point (8 atoms, 576 k-points): 16 s on 4 vCPUs (AMD EPYC).", "Together these used 9.1 vCPU-minutes."]}}